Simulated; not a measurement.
{"formula": "C4H7N5O2", "space_group": "P2_1/c", "property": "refractive index and optical absorption", "method": {"name": "r²SCAN+rVV10 by independent particles, moved to HSE06's gap, without excitons, local fields, phonons or spin–orbit coupling", "program": "dft", "known_error": "In our tests on three crystals of molecules or rare-gas atoms the refractive index was 6 to 9% too high, partly because their relaxed cells are denser than the measured ones."}, "notes": ["Local fields, which are strong in a molecule or a molecular ion, would lower the index most along its bonds, and can halve the birefringence, though they hardly changed a carbonate's.", "The onsets rest on HSE06's gap, which is too narrow in such crystals, and leave out excitons, which lower a real edge and so take back much of that error, or reverse it. In our two tests, that gap lay 0.3 and 0.4 eV above the measured edge of absorption.", "Coordinates of k are in the reciprocal axes of the conventional cell.", "The remaining notes are on the crystal's structure and ground state.", "In a crystal of molecules, the gap in r²SCAN+rVV10 was typically 35 to 45% narrower than by G₀W₀ in our tests."], "values": {"refractive_index_at_long_wavelengths": 1.7, "electronic_permittivity": 2.9, "refractive_index_at_589_nm": 1.74, "refractive_index_at_589_nm_by_polarisation": {"at 25° from c": 1.47, "along b": 1.81, "at 25° from a": 1.9}, "birefringence_at_long_wavelengths": 0.389, "birefringence_at_589_nm": 0.433, "abbe_number": 29, "onset_of_direct_absorption_at_1_per_μm_eV": 5.03, "onset_above_band_gap_eV": 0.01, "onset_of_direct_absorption_at_10_per_μm_eV": 5.04, "direct_absorption_at_589_nm_per_μm": 0, "efficiency_of_an_ideal_solar_cell_0.5_μm_thick_by_direct_absorption_percent": 0.0}, "structure": {"cell": {"a": 7.038, "b": 13.325, "c": 6.727, "beta": 90.21}, "sites": [["C", "4e", 0.1097, 0.1513, 0.0365], ["C", "4e", 0.1791, 0.6973, 0.6015], ["C", "4e", 0.2723, 0.5056, 0.1212], ["C", "4e", 0.3407, 0.6764, 0.1729], ["H", "4e", 0.0857, 0.1985, 0.5189], ["H", "4e", 0.1375, 0.5077, 0.2004], ["H", "4e", 0.1676, 0.0031, 0.0734], ["H", "4e", 0.2496, 0.5163, 0.9623], ["H", "4e", 0.2998, 0.2565, 0.13], ["H", "4e", 0.3504, 0.0852, 0.1494], ["H", "4e", 0.3462, 0.0645, 0.6502], ["O", "4e", 0.3461, 0.6641, 0.6791], ["O", "4e", 0.3981, 0.5822, 0.1966], ["N", "4e", 0.0584, 0.6267, 0.5466], ["N", "4e", 0.1708, 0.2447, 0.0645], ["N", "4e", 0.1713, 0.703, 0.0954], ["N", "4e", 0.2187, 0.0745, 0.0935], ["N", "4e", 0.454, 0.7497, 0.2282]], "relaxed_in": "r²SCAN+rVV10", "starting_structure": "a measured one from the Crystallography Open Database"}, "ground_state": {"method": "r²SCAN+rVV10", "program": "dft", "energy_above_hull_meV_per_atom": 224, "magnetic_order": "none"}, "notes_on_the_results": {"notes": ["Every transition is moved up by 0.92 eV, which makes the least direct gap 5.03 eV, as in HSE06. That is also its band gap, to within 0.02 eV.", "The transition across r²SCAN+rVV10's least direct gap, at a point near k = (0.4, 0, 0.28), is allowed: its Kane energy 2|p|²/m is 1.79 eV, as a mean over polarisations.", "Some polarisation reaches 1 per μm at 5.03 eV, and at 5.14 eV all of them do, a spread of 0.10 eV. The first polarisation lies at 27° from a and the last at 26° from c, 89° apart.", "Up to 12 eV, the mean ε₂, smoothed by 0.1 eV, has 5 peaks, of which the lowest in energy and the most prominent are 5.4 at 5.3 eV, 1.6 at 6.5 eV, 2.1 at 8.3 eV and 1.7 at 9.7 eV.", "The remaining notes are on the crystal's structure and ground state.", "Its volume ends 5% smaller than in the measured structure from which it began. The calculation leaves out thermal and zero-point expansion."]}, "run_times": {"this_property": ["HSE06 single point with band energies (72 atoms, 8 k-points, bands at 7 k-points): 71 s on 16 vCPUs (Intel Xeon).", "r²SCAN+rVV10 single point with independent-particle optics (72 atoms, 36 k-points, 18-point k-mesh for the optics, 282 bands, k·p interpolation between the k-points): 65 s on 16 vCPUs (Intel Xeon).", "r²SCAN+rVV10 single point with independent-particle optics (72 atoms, 36 k-points, 1 k-point for the optics, 104 empty bands): 37 s on 16 vCPUs (Intel Xeon).", "Together these used 46 vCPU-minutes."]}}